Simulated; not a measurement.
{"formula": "Ni2V2O7", "space_group": "P2_1/c", "property": "lattice thermal conductivity", "of": {"temperature_K": 600}, "method": {"name": "the phonons' Boltzmann equation with three-phonon, four-phonon and isotope scattering but none by spins, and wave-like tunnelling between branches, on forces from r²SCAN+U", "program": "The DFT code, phono3py 4.13 and FourPhonon 1.3, with our own scripts for the force constants", "known_error": "In our test of r²SCAN near 300 K on 44 crystals that are bonded in three dimensions, it lay typically 13% above single crystals' measured values and 50% above polycrystals', and one in ten was off by a factor of 2. None of those was a metal or a magnet, or held hydrogen."}, "notes": ["The conductivity is a mean over directions, for the perfect lattice as it is at 0 K, whether or not that survives to this temperature.", "The force constants were fitted to the forces in 70 randomly displaced supercells, with Born charges found by perturbation theory with PBEsol+U, on the crystal as relaxed in that, with a U of 6.2 eV on Ni and 2.4 eV on V.", "The forces are those of the antiferromagnetic state that was calculated, at 0 K. Heat that the spins carry is left out, and so is their scattering of phonons. That scattering would lower the lattice's part, above all where the spins are disordered. In our test at 300 K, MnF₂, MnO and MnTe, and NiO and Fe₂O₃ with a U, came out at 0.7 to 1.4 times their measured conductivities, but Cr₂O₃ at 3.4 times.", "The strongest bonds set the cubic forces' share, which says little of a loosely held atom.", "The carriers' medians are weighted by the heat that each mode carries, and that of the free path needn't be the product of the other two. These medians follow whichever modes still carry the heat, so more scattering can raise them.", "Branches are counted from the lowest at each wavevector.", "The phonons' mesh has 125 wavevectors, and a listed mode's share of the heat is that of all its equivalent wavevectors together. The modes nearest Γ also stand for the longer waves that the mesh misses, so their shares, and those of the lowest frequencies, depend on the mesh.", "Tunnelling between branches is in the conductivity, and is left out of the shares of the heat and of the medians.", "An element's sites are numbered in the order in which the structure lists them.", "The heat capacity and the diffusivity too are the vibrations' alone.", "Wavevectors q are in the reciprocal axes of the conventional cell.", "The remaining notes are on the crystal's structure and ground state.", "In our tests on oxides of divalent Mn or Ni, the gap in r²SCAN with a U was mostly too narrow, by up to 1.8 eV.", "r²SCAN+U can choose the wrong magnetic order, or give one to a crystal that really has none."], "caution": "The crystal's structure or ground state is in some doubt; see the notes after the results.", "structure": {"cell": {"a": 6.533, "b": 8.295, "c": 9.361, "beta": 99.97}, "sites": [["Ni", "4e", 0.1463, 0.1215, 0.4633], ["Ni", "4e", 0.3035, 0.1127, 0.1792], ["V", "4e", 0.1942, 0.0191, 0.8128], ["V", "4e", 0.362, 0.7404, 0.0315], ["O", "4e", 0.0282, 0.0836, 0.2477], ["O", "4e", 0.1467, 0.6206, 0.9933], ["O", "4e", 0.1691, 0.1307, 0.9599], ["O", "4e", 0.2557, 0.1416, 0.6813], ["O", "4e", 0.3207, 0.6256, 0.6519], ["O", "4e", 0.3961, 0.6305, 0.3763], ["O", "4e", 0.4272, 0.1262, 0.3949]], "relaxed_in": "r²SCAN+U (U = 2.4 eV on Ni and 1 eV on V)", "starting_structure": "a measured one from the Crystallography Open Database"}, "values": {"conductivity_W_per_m_K": 4.2, "conductivity_by_axis_W_per_m_K": {"a": 3.8, "b": 4.4, "c": 4.2}, "principal_conductivities_W_per_m_K": [3.7, 4.4, 4.4], "isotopically_pure_conductivity_W_per_m_K": 4.2, "conductivity_in_100_nm_grains_W_per_m_K": 3.1, "conductivity_by_axis_within_one_100_nm_grain_W_per_m_K": {"a": 3.0, "b": 3.3, "c": 3.0}, "frequency_below_which_heat_is_carried_in_100_nm_grains_cm-1": {"50%": 74, "90%": 152}, "percent_of_heat_by_the_lowest_three_branches_in_100_nm_grains": 67, "lattice_thermal_diffusivity_mm2_per_s": 1.3, "isochoric_heat_capacity_MJ_per_m3_K": 3.31, "heat_carriers": {"median_free_path_nm": 30, "median_speed_km_per_s": 3.4, "median_lifetime_ps": 6.4, "percent_of_heat_capacity_that_carries_half_the_heat": 0.48}, "frequency_below_which_heat_is_carried_cm-1": {"50%": 68, "90%": 123}, "percent_of_heat_by_frequency_cm-1": {"0 to 40": 24, "40 to 60": 21, "60 to 80": 19, "80 to 100": 16, "100 to 120": 9, "120 to 140": 3, "140 to 160": 2, "160 to 180": 1, "180 to 200": 1, "over 200": 4}, "percent_of_heat_by_branch": {"1": 27, "2": 30, "3": 18, "4": 6, "5": 5, "6": 2, "7 to 132": 12}, "modes_that_carry_the_most_heat": [{"branch": 1, "at": "q = (0, 0, 1/5)", "equivalent_wavevectors": 2, "frequency_cm-1": 24, "speed_km_per_s": 3.4, "lifetime_ps": 68, "percent_of_heat": 4.2}, {"branch": 2, "at": "q = (0, 1/5, 0)", "equivalent_wavevectors": 2, "frequency_cm-1": 31, "speed_km_per_s": 3.8, "lifetime_ps": 44, "percent_of_heat": 4.2}, {"branch": 2, "at": "q = (0, 0, 1/5)", "equivalent_wavevectors": 2, "frequency_cm-1": 28, "speed_km_per_s": 3.8, "lifetime_ps": 51, "percent_of_heat": 4.0}, {"branch": 1, "at": "q = (0, 1/5, 0)", "equivalent_wavevectors": 2, "frequency_cm-1": 29, "speed_km_per_s": 3.6, "lifetime_ps": 43, "percent_of_heat": 3.6}, {"branch": 2, "at": "q = (1/5, 0, 0)", "equivalent_wavevectors": 2, "frequency_cm-1": 37, "speed_km_per_s": 3.5, "lifetime_ps": 32, "percent_of_heat": 3.5}, {"branch": 3, "at": "q = (0, 1/5, 1/5)", "equivalent_wavevectors": 4, "frequency_cm-1": 72, "speed_km_per_s": 6.2, "lifetime_ps": 6.5, "percent_of_heat": 2.7}, {"branch": 3, "at": "q = (0, 1/5, 0)", "equivalent_wavevectors": 2, "frequency_cm-1": 53, "speed_km_per_s": 6.4, "lifetime_ps": 9.4, "percent_of_heat": 2.5}, {"branch": 3, "at": "q = (1/5, 1/5, 0)", "equivalent_wavevectors": 4, "frequency_cm-1": 84, "speed_km_per_s": 5.8, "lifetime_ps": 5.3, "percent_of_heat": 2.3}], "heat_capacity_weighted_anharmonic_linewidth_percent_of_frequency": 3.3, "cubic_forces_at_classical_thermal_displacements_percent_of_harmonic": 21, "four_phonon_percent_of_heat_carrying_phonons_scattering": 7, "tunnelling_percent_of_conductivity": 16}, "ground_state": {"method": "r²SCAN+U", "program": "dft", "energy_above_hull_meV_per_atom": 0, "magnetic_order": "antiferromagnetic", "kind_of_order_is_decided_in_this_method": false}, "notes_on_the_results": {"notes": ["The direction of the lowest principal value lies 24° from a.", "The conductivity would be 7% higher without four-phonon scattering, and unchanged in the relaxation-time approximation.", "Our own correction for the longest sound waves, which phono3py's mesh samples poorly, gives 16% of the conductivity.", "The grains' walls are taken to scatter every phonon. The conductivity in grains includes 0.69 W/(m K) of tunnelling, which was calculated again with the walls' scattering added to the modes' widths. The values by axis within one grain include tunnelling.", "Tunnelling isn't calculated again for the mean values without four-phonon scattering and with one isotope of each element, but is held at 0.69 W/(m K).", "By the fitted force constants, the lowest optical mode at Γ is 110 cm⁻¹, moving the atoms mostly along b, with 51% of its kinetic energy on Ni (34% on Ni1 and 16% on Ni2), 27% on O and 22% on V (16% on V2); and the lowest mode of the waves that double the cell, at q = (0, 0, 1/2), is 60 cm⁻¹, moving the atoms mostly along a, with 36% of its kinetic energy on Ni (18% on Ni2 and 18% on Ni1), 33% on O and 31% on V (16% on V1 and 15% on V2). A mode can be low because its atoms are heavy, so these shares needn't show which atom is held most loosely.", "A separate calculation of its harmonic spectrum, by frozen waves, found no imaginary mode at its own wavevectors.", "The remaining notes are on the crystal's structure and ground state.", "The magnetic order is undecided, since the lowest states are too close to rank with confidence."]}, "run_times": {"this_property": ["Drawing of randomly displaced supercells: 7 s on 4 vCPUs (Intel Xeon).", "r²SCAN+U single point (220 atoms, 4 k-points, spin-polarised): 8 s on one H100 GPU.", "r²SCAN+U single point, 73 runs (spin-polarised): from 28 s (132 atoms, 2 k-points) to 5.4 min (220 atoms, 4 k-points) on 16 vCPUs, summing to 2.5 h.", "PBEsol+U single point, 2 runs (44 atoms, spin-polarised): 92 s (24 k-points) and 3.2 min (72 k-points) on 4 vCPUs (Intel Xeon Platinum 8488C).", "PBEsol+U relaxation (44 atoms, 24 k-points, spin-polarised, 5 steps): 74 s on 4 vCPUs (AMD EPYC 9R05).", "PBEsol+U single point with band energies, 2 runs (44 atoms, 72 k-points, spin-polarised): 5 s (bands at 17 k-points) and 6 s (bands at 72 k-points) on one H100 GPU.", "PBEsol+U single point with band energies (44 atoms, 72 k-points, bands at 10 k-points, spin-polarised): 2.0 min on 4 vCPUs (AMD EPYC 9R45).", "PBEsol+U DFPT permittivity and Born charges with their ground state (44 atoms, 36 k-points, 4×4×4 k-mesh for the field's response in a reduced basis, spin-polarised): 15 min on 32 vCPUs (AMD EPYC).", "phono3py and FourPhonon, phonon Boltzmann transport with three-phonon scattering and randomly sampled four-phonon processes, after a fit of force constants to given forces (44 atoms, 125 three-phonon q-points): 31 min on 16 vCPUs (AMD EPYC).", "Together these used 58 vCPU-hours and 19 s of an H100."]}}